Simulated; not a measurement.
{"formula": "Ta2WS6", "space_group": "C2/m", "property": "electric field gradients and quadrupole couplings", "method": {"name": "r²SCAN+rVV10", "program": "dft", "known_error": "In our tests on 74 crystals, 83 quadrupole couplings of various elements lay typically 10% from the measured ones, and within 25% four times in five, though small ones can be far off."}, "notes": ["The gradients are for atoms at rest. Vzz is the tensor's principal value of largest size. A coupling is the size of eQVzz/h, for the isotope's tabulated quadrupole moment Q (Stone, IAEA, INDC(NDS)-0833, 2021). A site's number counts its element's sites in the structure's order.", "Spin–orbit coupling is left out, which can move the gradients at and beside Ta and W. In our tests it moved some heavy elements' by next to nothing, and Bi's in Bi₂Se₃ by over half.", "We haven't compared a gradient at W with measurement, so the known error doesn't cover it."], "caution": "Some of these results are doubtful; see the notes after them.", "values": {"sites": {"Ta": {"Vzz_1e21_V_per_m2": -13.8, "asymmetry": 0.26, "isotope": "181Ta", "quadrupole_coupling_size_MHz": 1058, "highest_NQR_line_MHz": 225}, "W": {"Vzz_1e21_V_per_m2": -19.7, "asymmetry": 0.39}, "S1": {"Vzz_1e21_V_per_m2": 6.22, "asymmetry": 0.05, "Vzz_axis": "at 89° to its shortest bond (to Ta)", "isotope": "33S", "quadrupole_coupling_size_MHz": 10.4, "highest_NQR_line_MHz": 5.22}, "S2": {"Vzz_1e21_V_per_m2": -1.89, "asymmetry": 0.34, "Vzz_axis": "at 68° to its shortest bond (to Ta)", "isotope": "33S", "quadrupole_coupling_size_MHz": 3.17, "highest_NQR_line_MHz": 1.61}, "S3": {"Vzz_1e21_V_per_m2": -6.43, "asymmetry": 0.2, "Vzz_axis": "towards a neighbouring Ta", "isotope": "33S", "quadrupole_coupling_size_MHz": 10.8, "highest_NQR_line_MHz": 5.43}}}, "structure": {"cell": {"a": 15.61, "b": 3.361, "c": 7.114, "beta": 109.8}, "sites": [["Ta", "4i", 0.3499, 0, 0.7013], ["W", "2a", 0, 0, 0], ["S", "4i", 0.1676, 0, 0.0716], ["S", "4i", 0.1724, 0, 0.5669], ["S", "4i", 0.4919, 0, 0.2453]], "relaxed_in": "r²SCAN+rVV10", "starting_structure": "a calculated one from the Alexandria database"}, "ground_state": {"method": "r²SCAN+rVV10", "program": "dft", "energy_above_hull_meV_per_atom": 84, "magnetic_order": "none"}, "notes_on_the_results": {"notes": ["By Löwdin's projections, S1's p orbital along the axis of Vzz holds 1.39 electrons, and the two across it 1.51 each on average; S2's p orbital along the axis of Vzz holds 1.57 electrons, and the two across it 1.49 each on average; S3's p orbital along the axis of Vzz holds 1.53 electrons, and the two across it 1.41 each on average. These counts move charge from anions to cations, so they compare only between sites with like neighbours, and to about 0.03 electron. In our tests an imbalance of under 0.2 electron followed the gradient poorly.", "At Ta and W, a coarser mesh of k-points may change the gradient by up to a quarter, or by 0.04 × 10²¹ V/m² where it is small."]}, "run_times": {"this_property": ["r²SCAN+rVV10 single point with electric field gradients, 2 runs (9 atoms): 17 s (1,323 k-points) and 40 s (2,450 k-points) on 16 vCPUs (Intel Xeon).", "r²SCAN+rVV10 single point (9 atoms, 525 k-points): 24 s on 16 vCPUs (Intel Xeon).", "Together these used 22 vCPU-minutes."]}}